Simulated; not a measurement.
{"formula": "MnFeP", "space_group": "Pnma", "property": "electric field gradients and quadrupole couplings", "method": {"name": "r²SCAN", "program": "dft", "known_error": "In our tests on 74 crystals, none a known magnet or with a U, 83 quadrupole couplings lay typically 10% from the measured ones, but small ones can be far off, and in four salts with nearly degenerate d orbitals Fe's Mössbauer splittings were mostly 1.6 to 3 times too large."}, "notes": ["The gradients are for atoms at rest. Vzz is the tensor's principal value of largest size. A coupling is the size of eQVzz/h, for the isotope's tabulated quadrupole moment Q (Stone, IAEA, INDC(NDS)-0833, 2021).", "The gradients are those of the magnetic state, whose order, uneven filling of the orbitals or slight distortion can give a site a gradient or an asymmetry that the structure's symmetry forbids. Where it makes a site's atoms differ, the largest is given. An NQR line leaves out the hyperfine field of that order, which would split it.", "The remaining notes are on the crystal's structure and ground state.", "A real form can lie above another if it is made at high pressure or temperature. DFT can also misrank two forms, as r²SCAN puts rutile above anatase, and hcp Co above bcc.", "r²SCAN puts the magnetic metals Cr, Fe and Co too low in energy beside many of their compounds, so one that has been made can seem unstable, most of all where that element is among its competing phases.", "r²SCAN can give a metal moments that are too large, or that the real one lacks, and can choose the wrong order.", "r²SCAN's large moments on Mn made several metals' volumes over 5% too large in our tests."], "caution": "Some of these results are doubtful; see the notes after them.", "structure": {"cell": {"a": 5.876, "b": 3.57, "c": 6.624}, "sites": [["Mn", "4c", 0.0188, 0.25, 0.1768], ["Fe", "4c", 0.1553, 0.25, 0.5626], ["P", "4c", 0.2819, 0.25, 0.8754]], "relaxed_in": "r²SCAN", "starting_structure": "a calculated one from the Materials Project"}, "values": {"sites": {"Mn": {"Vzz_1e21_V_per_m2": -2.06, "asymmetry": 0.37, "Vzz_axis": "along c", "isotope": "55Mn", "quadrupole_coupling_size_MHz": 16.5, "highest_NQR_line_MHz": 4.81}, "Fe": {"Vzz_1e21_V_per_m2": 1.48, "asymmetry": 0.49}, "P": {"Vzz_1e21_V_per_m2": 2.67, "asymmetry": 0.64}}}, "ground_state": {"method": "r²SCAN", "program": "dft", "energy_above_hull_meV_per_atom": 36, "magnetic_order": "ferromagnetic"}, "notes_on_the_results": {"notes": ["By Löwdin's projections, Mn's d orbitals hold 5.74 electrons, and dxy + dx²−y² − (dxz + dyz)/2 − dz² is −0.05, with z along the axis of Vzz. These counts move charge from anions to cations, so they compare only between sites with like neighbours, and to about 0.03 electron. A positive imbalance makes Vzz more positive, but uneven p orbitals, which aren't counted, often outweigh it.", "At Fe and P, a coarser mesh of k-points may change the gradient by up to a quarter, or by 0.04 × 10²¹ V/m² where it is small.", "The remaining notes are on the crystal's structure and ground state.", "The crystal lies 36 meV per atom above another structure of this formula, one built by analogy with a form of MnNiP, in space group P-62m."]}, "run_times": {"this_property": ["r²SCAN single point with electric field gradients, 2 runs (12 atoms, spin-polarised): 32 s (600 k-points) and 90 s (1,344 k-points) on 16 vCPUs.", "r²SCAN single point (12 atoms, 672 k-points, spin-polarised): 76 s on 16 vCPUs (Intel Xeon).", "Together these used 53 vCPU-minutes."]}}